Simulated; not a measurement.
{"series": "Ions by the loss of O from POClₙ, in the gas", "what_changes": "the number of Cl ligands, n", "about": "These values are gathered from the members' own records, and the series may have further members that aren't given here. A pair of members is compared in the methods that have both. The methods disagree on it if two put it in opposite orders, each by more than any stated margin, and it's otherwise too close to tell if one is within that margin. Signs are counted likewise. A percentage is null where the mean size is within the margin. Agreement between methods doesn't show that they're right.", "quantities": [{"quantity": "the threshold at 0 K of dissociative attachment, with the electron on what is lost, in eV", "methods_and_checks": ["A threshold is the least energy that an electron has to bring for the parts at rest, with no barrier or resonance calculated, and a negative one means that the step gives out energy. Single points in PySCF, in a triple-zeta basis with diffuse functions (quadruple zeta for CCSD(T)), on ωB97X-D3(BJ) structures, with a shared spin–orbit shift and, unless the value is vertical, zero-point energy. A member may never have been made. Each ion has the lowest form that any start reached. Other isomers weren't searched for, and may lie lower. Thresholds of attachment aren't checked against measurements."], "members": [{"member": "e⁻ + PO → P + O⁻", "ωB97M-V": 4.76, "PBE0-D3(BJ)": 4.58, "r²SCAN-D4": 4.6, "B2GP-PLYP-D3(BJ)": 4.67, "CCSD(T)": 4.6}, {"member": "e⁻ + POCl → PCl + O⁻", "ωB97M-V": 5.15, "PBE0-D3(BJ)": 4.9, "r²SCAN-D4": 4.93, "B2GP-PLYP-D3(BJ)": 5.06, "CCSD(T)": 5.1}, {"member": "e⁻ + POCl2 → PCl2 + O⁻", "ωB97M-V": 3.31, "PBE0-D3(BJ)": 3.4, "r²SCAN-D4": 3.52, "B2GP-PLYP-D3(BJ)": 3.41, "CCSD(T)": 3.41}, {"member": "e⁻ + POCl3 → PCl3 + O⁻", "ωB97M-V": 3.7, "PBE0-D3(BJ)": 3.78, "r²SCAN-D4": 3.85, "B2GP-PLYP-D3(BJ)": 3.82, "CCSD(T)": 3.86}], "agreement": {"margin": 0.05, "all methods": {"on_each_member's_sign": {"agree": 4, "disagree": 0}, "on_each_pair's_order": {"agree": 6, "disagree": 0}}, "PBE0-D3(BJ) against ωB97M-V": {"on_each_member's_sign": {"agree": 4, "disagree": 0}, "on_each_pair's_order": {"agree": 6, "disagree": 0}, "mean_difference": -0.065, "mean_absolute_difference_as_percent_of_the_mean_size": 3.5, "mean_absolute_difference_in_changes_between_members_as_percent_of_their_mean_size": 19.5}, "r²SCAN-D4 against ωB97M-V": {"on_each_member's_sign": {"agree": 4, "disagree": 0}, "on_each_pair's_order": {"agree": 6, "disagree": 0}, "mean_difference": -0.005, "mean_absolute_difference_as_percent_of_the_mean_size": 4.4, "mean_absolute_difference_in_changes_between_members_as_percent_of_their_mean_size": 24.3}, "B2GP-PLYP-D3(BJ) against ωB97M-V": {"on_each_member's_sign": {"agree": 4, "disagree": 0}, "on_each_pair's_order": {"agree": 6, "disagree": 0}, "mean_difference": 0.01, "mean_absolute_difference_as_percent_of_the_mean_size": 2.4, "mean_absolute_difference_in_changes_between_members_as_percent_of_their_mean_size": 12.5}, "CCSD(T) against ωB97M-V": {"on_each_member's_sign": {"agree": 4, "disagree": 0}, "on_each_pair's_order": {"agree": 6, "disagree": 0}, "mean_difference": 0.0125, "mean_absolute_difference_as_percent_of_the_mean_size": 2.8, "mean_absolute_difference_in_changes_between_members_as_percent_of_their_mean_size": 16.9}}}, {"quantity": "the threshold at 0 K of dissociative ionisation, in eV", "methods_and_checks": ["A threshold is the least energy that an electron has to bring for the parts at rest, with no barrier or resonance calculated, and a negative one means that the step gives out energy. Single points in PySCF, in a triple-zeta basis with diffuse functions (quadruple zeta for CCSD(T)), on ωB97X-D3(BJ) structures, with a shared spin–orbit shift and, unless the value is vertical, zero-point energy. A member may never have been made. Each ion has the lowest form that any start reached. Other isomers weren't searched for, and may lie lower. The check that follows covers only the members that are marked as within it. On 16 measured thresholds of dissociative ionisation (of halomethanes, three hydrides and three carbonyls), ωB97M-V is off by a mean of 0.25 eV (2.1%), which passes the limit of 3% that was set beforehand, as do its trends."], "members": [{"member": "e⁻ + PO → P⁺ + O + 2 e⁻", "ωB97M-V": 16.48, "PBE0-D3(BJ)": 16.46, "r²SCAN-D4": 16.7, "B2GP-PLYP-D3(BJ)": 16.39, "CCSD(T)": 16.48}, {"member": "e⁻ + POCl → PCl⁺ + O + 2 e⁻", "ωB97M-V": 15.65, "PBE0-D3(BJ)": 15.54, "r²SCAN-D4": 15.73, "B2GP-PLYP-D3(BJ)": 15.58, "CCSD(T)": 15.67}, {"member": "e⁻ + POCl2 → PCl2⁺ + O + 2 e⁻", "ωB97M-V": 13.28, "PBE0-D3(BJ)": 13.47, "r²SCAN-D4": 13.7, "B2GP-PLYP-D3(BJ)": 13.38, "CCSD(T)": 13.39}, {"member": "e⁻ + POCl3 → PCl3⁺ + O + 2 e⁻", "ωB97M-V": 14.96, "PBE0-D3(BJ)": 14.76, "r²SCAN-D4": 14.86, "B2GP-PLYP-D3(BJ)": 14.88, "CCSD(T)": 15.04}], "agreement": {"margin": 0.05, "all methods": {"on_each_member's_sign": {"agree": 4, "disagree": 0}, "on_each_pair's_order": {"agree": 6, "disagree": 0}}, "PBE0-D3(BJ) against ωB97M-V": {"on_each_member's_sign": {"agree": 4, "disagree": 0}, "on_each_pair's_order": {"agree": 6, "disagree": 0}, "mean_difference": -0.035, "mean_absolute_difference_as_percent_of_the_mean_size": 0.9, "mean_absolute_difference_in_changes_between_members_as_percent_of_their_mean_size": 12.2}, "r²SCAN-D4 against ωB97M-V": {"on_each_member's_sign": {"agree": 4, "disagree": 0}, "on_each_pair's_order": {"agree": 6, "disagree": 0}, "mean_difference": 0.155, "mean_absolute_difference_as_percent_of_the_mean_size": 1.4, "mean_absolute_difference_in_changes_between_members_as_percent_of_their_mean_size": 16.5}, "B2GP-PLYP-D3(BJ) against ωB97M-V": {"on_each_member's_sign": {"agree": 4, "disagree": 0}, "on_each_pair's_order": {"agree": 6, "disagree": 0}, "mean_difference": -0.035, "mean_absolute_difference_as_percent_of_the_mean_size": 0.6, "mean_absolute_difference_in_changes_between_members_as_percent_of_their_mean_size": 5.6}, "CCSD(T) against ωB97M-V": {"on_each_member's_sign": {"agree": 4, "disagree": 0}, "on_each_pair's_order": {"agree": 6, "disagree": 0}, "mean_difference": 0.0525, "mean_absolute_difference_as_percent_of_the_mean_size": 0.3, "mean_absolute_difference_in_changes_between_members_as_percent_of_their_mean_size": 3.8}}}, {"quantity": "the threshold at 0 K of dissociative attachment, with the electron on what remains, in eV", "methods_and_checks": ["A threshold is the least energy that an electron has to bring for the parts at rest, with no barrier or resonance calculated, and a negative one means that the step gives out energy. Single points in PySCF, in a triple-zeta basis with diffuse functions (quadruple zeta for CCSD(T)), on ωB97X-D3(BJ) structures, with a shared spin–orbit shift and, unless the value is vertical, zero-point energy. A member may never have been made. Each ion has the lowest form that any start reached. Other isomers weren't searched for, and may lie lower. Thresholds of attachment aren't checked against measurements."], "members": [{"member": "e⁻ + PO → P⁻ + O", "ωB97M-V": 5.45, "PBE0-D3(BJ)": 5.18, "r²SCAN-D4": 5.32, "B2GP-PLYP-D3(BJ)": 5.38, "CCSD(T)": 5.31}, {"member": "e⁻ + POCl → PCl⁻ + O", "ωB97M-V": 5.44, "PBE0-D3(BJ)": 5.18, "r²SCAN-D4": 5.37, "B2GP-PLYP-D3(BJ)": 5.36, "CCSD(T)": 5.35}, {"member": "e⁻ + POCl2 → PCl2⁻ + O", "ωB97M-V": 3.16, "PBE0-D3(BJ)": 3.29, "r²SCAN-D4": 3.6, "B2GP-PLYP-D3(BJ)": 3.25, "CCSD(T)": 3.17}, {"member": "e⁻ + POCl3 → PCl3⁻ + O", "ωB97M-V": 3.93, "PBE0-D3(BJ)": 3.77, "r²SCAN-D4": 3.87, "B2GP-PLYP-D3(BJ)": 3.87, "CCSD(T)": 3.98}], "agreement": {"margin": 0.05, "all methods": {"on_each_member's_sign": {"agree": 4, "disagree": 0}, "on_each_pair's_order": {"agree": 5, "disagree": 0, "too_close_to_tell": 1}}, "PBE0-D3(BJ) against ωB97M-V": {"on_each_member's_sign": {"agree": 4, "disagree": 0}, "on_each_pair's_order": {"agree": 5, "disagree": 0, "too_close_to_tell": 1}, "mean_difference": -0.14, "mean_absolute_difference_as_percent_of_the_mean_size": 4.6, "mean_absolute_difference_in_changes_between_members_as_percent_of_their_mean_size": 15.5}, "r²SCAN-D4 against ωB97M-V": {"on_each_member's_sign": {"agree": 4, "disagree": 0}, "on_each_pair's_order": {"agree": 5, "disagree": 0, "too_close_to_tell": 1}, "mean_difference": 0.045, "mean_absolute_difference_as_percent_of_the_mean_size": 3.9, "mean_absolute_difference_in_changes_between_members_as_percent_of_their_mean_size": 20.5}, "B2GP-PLYP-D3(BJ) against ωB97M-V": {"on_each_member's_sign": {"agree": 4, "disagree": 0}, "on_each_pair's_order": {"agree": 5, "disagree": 0, "too_close_to_tell": 1}, "mean_difference": -0.03, "mean_absolute_difference_as_percent_of_the_mean_size": 1.7, "mean_absolute_difference_in_changes_between_members_as_percent_of_their_mean_size": 6.2}, "CCSD(T) against ωB97M-V": {"on_each_member's_sign": {"agree": 4, "disagree": 0}, "on_each_pair's_order": {"agree": 5, "disagree": 0, "too_close_to_tell": 1}, "mean_difference": -0.0425, "mean_absolute_difference_as_percent_of_the_mean_size": 1.6, "mean_absolute_difference_in_changes_between_members_as_percent_of_their_mean_size": 8.0}}}]}